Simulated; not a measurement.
{"conductor": "Rh (fcc)", "boundary": "Σ3 (441)/(225)[1-10] asymmetric tilt boundary", "disorientation_deg": 60.0, "series": ["The resistance of grain boundaries in Rh (fcc): the misorientation of the (111) twin, on other planes through [1-10]", "The resistance of the Σ3 (441)/(225)[1-10] asymmetric tilt boundary in cubic conductors"], "method": "Landauer transmission at zero bias between two semi-infinite perfect crystals, from plane-wave PAW DFT in our DFT code, in r²SCAN, PBEsol and LAK (the meta-GGA of Lebeda, Aschebrock and Kümmel), all on one structure. The junction's potential comes from a slab of 147 atoms, with about 15 Å or more of each crystal, k-points that span 38 Å or more, a Gaussian smearing of 0.1 eV and no search for lower electronic states. The program then solved that slab again with Fermi–Dirac occupations at 300 K, on k-points that it chose for an error of 1% in the resistance (144 inequivalent ones in r²SCAN, where the table of runs counts the first run's). Each crystal's potential comes from a bulk run of its own. The plane waves fade out smoothly around 450 eV in r²SCAN, 360 eV in PBEsol and 570 eV in LAK. The conductance per area, G, is averaged over the electrons' energies at 300 K, with the atoms at rest, and is summed over 230 inequivalent k-points in r²SCAN, which the program refined. With G₁ and G₂ the perfect crystals' ballistic conductances, the specific resistance is 1/G − (1/G₁ + 1/G₂)/2, a formula that takes the arriving electrons' directions to be randomised. 1 fΩ m² is 10⁻¹⁵ Ω m².", "structure_found_by": "The clean boundary is flat, ordered and at 0 K. 550 trials on interatomic potentials, ranked by the learned potential PET-MAD, proposed its forms. r²SCAN relaxed the best in a periodic bicrystal, whose boundaries are about 13 Å apart, and this is the lowest that ended soundly, or the simplest that ties with it. It was then set between two perfect crystals at r²SCAN's lattice, which were held at the offset of that bicrystal's grains, and r²SCAN relaxed the 19 Å between them again, in a slab with about 7 Å or more of each.", "tests": "On 15 ordered grain boundaries in 11 conductors, 25 Å of each crystal in the slab changed the resistance by at most 0.5%. Relaxing a region about 10 Å thicker around each of those boundaries changed its resistance by at most 2%. As a second code, SIESTA with TBtrans repeated 200 of our smaller ordered boundaries in PBEsol, on the same structures and by the same formula. Of those, 95 had a guest, and 183 were drawn at random. It gave no result on 2 more. Our DFT code's whole resistance differed from SIESTA's by a median 1.3%, and by at most 20%.", "lab_check": "This method missed its lab check. As a share of what measured polycrystals show for each boundary crossed, which is itself uncertain by up to twofold, the median resistance of clean coincidence boundaries was about 90% in Al, 20% in Cu and 20% in Ni. Against less certain measurements it was about 50% in Au and 80% in Mo. Aluminium's coherent twin resisted 9 times as much as in its one measurement, in each of two programs. Earlier studies by this method missed too, as real boundaries in bulk metals resisted more than the calculated ones.", "results": {"r²SCAN": {"specific_resistance_fOhm_m2": 0.208, "conductance_per_fOhm_m2": 1.567, "perfect_crystal's_ballistic_conductance_per_fOhm_m2": {"lower grain": 2.3, "upper grain": 2.34}, "percent_of_channels_reflected": {"lower grain": 31.9, "upper grain": 33.2}, "percent_that_must_reflect_for_want_of_a_channel_at_the_same_wavevector_of_this_cell": {"lower grain": 3.0, "upper grain": 5.0}, "program's_estimate_of_the_k_sum's_error_in_the_conductance_percent": 0.8}, "PBEsol": {"specific_resistance_fOhm_m2": 0.214, "conductance_per_fOhm_m2": 1.545, "perfect_crystal's_ballistic_conductance_per_fOhm_m2": {"lower grain": 2.29, "upper grain": 2.33}, "percent_of_channels_reflected": {"lower grain": 32.5, "upper grain": 33.8}, "percent_that_must_reflect_for_want_of_a_channel_at_the_same_wavevector_of_this_cell": {"lower grain": 3.0, "upper grain": 5.0}, "program's_estimate_of_the_k_sum's_error_in_the_conductance_percent": 0.7}, "LAK": {"specific_resistance_fOhm_m2": 0.199, "conductance_per_fOhm_m2": 1.596, "perfect_crystal's_ballistic_conductance_per_fOhm_m2": {"lower grain": 2.32, "upper grain": 2.36}, "percent_of_channels_reflected": {"lower grain": 31.3, "upper grain": 32.4}, "percent_that_must_reflect_for_want_of_a_channel_at_the_same_wavevector_of_this_cell": {"lower grain": 3.0, "upper grain": 5.0}, "program's_estimate_of_the_k_sum's_error_in_the_conductance_percent": 0.7}}, "range_across_methods_as_percent_of_their_mean": 7.2, "resistivity_that_one_such_boundary_across_a_line_every_10_nm_would_add_uOhm_cm": {"r²SCAN": 2.08, "PBEsol": 2.14, "LAK": 1.99}, "copper_calculated_likewise": {"boundary": "Σ5 (210)[001] symmetric tilt boundary", "specific_resistance_fOhm_m2": {"r²SCAN": 0.142, "PBEsol": 0.14, "LAK": 0.146}, "this_boundary's_over_that": {"r²SCAN": 1.5, "PBEsol": 1.5, "LAK": 1.4}}, "the_boundary": {"about": "In r²SCAN, for the clean boundary in the periodic bicrystal. A bond joins atoms within 3.24 Å. An atom is disturbed if its neighbours lie, as a root mean square, over a tenth of the shortest bond from their places in either grain.", "lattice_constants_A": [3.801, 3.801, 3.801], "energy_J_m2": 0.733, "excess_volume_A3_per_A2": 0.17, "repeat's_area_A2": 41.5, "the_boundary's_plane_is": "no mirror or glide plane", "disturbed_atoms_per_nm2": 26.5, "net_bonds_missing_per_nm2": 9.6, "shortest_distances_A": {"bicrystal": {"Rh–Rh": 2.57}, "bulk": {"Rh–Rh": 2.69}}}, "its_electrons": {"method": "r²SCAN", "percent_reflected_at_0.15_eV_below_the_Fermi_level_at_it_and_0.15_eV_above": [34, 32, 32], "least_and_most_Bader_charge_e": {"between_the_crystals": {"Rh": [-0.03, 0.03]}, "in_the_lower_crystal": {"Rh": 0.0}}}, "structure": {"repeat_in_the_plane_A": [[2.6874, 0.0, 0.0], [0.0, 15.4382, 0.0]], "lower_crystal": {"fills_the_heights_below_A": 3.328, "vectors_A": [[-2.6874, 0.0, 0.0], [0.0, -15.4382, 0.0], [1.3437, 5.8478, 0.3308]], "atoms_A": [["Rh", 0.0, 0.0, 6.47]]}, "atoms_between_A": [["Rh", 1.344, 9.113, 3.483], ["Rh", 0.0, 14.972, 3.814], ["Rh", 1.344, 5.379, 4.162], ["Rh", 0.0, 11.222, 4.477], ["Rh", 1.344, 1.643, 4.816], ["Rh", 0.0, 7.478, 5.147], ["Rh", 1.344, 13.338, 5.459], ["Rh", 0.0, 3.74, 5.822], ["Rh", 1.344, 9.58, 6.118], ["Rh", 0.0, 0.007, 6.457], ["Rh", 1.344, 5.833, 6.817], ["Rh", 0.0, 11.7, 7.105], ["Rh", 1.344, 2.11, 7.466], ["Rh", 0.0, 7.926, 7.787], ["Rh", 1.344, 13.818, 8.105], ["Rh", 0.0, 4.208, 8.503], ["Rh", 1.344, 10.048, 8.736], ["Rh", 0.0, 0.502, 9.12], ["Rh", 1.344, 6.274, 9.505], ["Rh", 0.0, 12.152, 9.719], ["Rh", 1.344, 2.627, 10.155], ["Rh", 0.0, 8.367, 10.362], ["Rh", 1.344, 14.256, 10.726], ["Rh", 0.0, 4.809, 11.32], ["Rh", 1.344, 10.449, 11.344], ["Rh", 0.0, 0.918, 11.736], ["Rh", 0.0, 12.524, 12.332], ["Rh", 1.344, 7.869, 12.535], ["Rh", 1.344, 3.022, 12.769], ["Rh", 1.344, 14.594, 13.335], ["Rh", 0.0, 10.011, 13.584], ["Rh", 1.344, 5.517, 13.717], ["Rh", 0.0, 1.241, 14.331], ["Rh", 1.344, 12.126, 14.59], ["Rh", 0.0, 7.644, 14.828], ["Rh", 1.344, 3.299, 15.319], ["Rh", 0.0, 14.242, 15.603], ["Rh", 1.344, 9.767, 15.879], ["Rh", 0.0, 5.382, 16.148], ["Rh", 1.344, 0.911, 16.607], ["Rh", 0.0, 11.885, 16.89], ["Rh", 1.344, 7.464, 17.194], ["Rh", 0.0, 3.024, 17.577], ["Rh", 1.344, 13.995, 17.894], ["Rh", 0.0, 9.56, 18.205], ["Rh", 1.344, 5.135, 18.507], ["Rh", 0.0, 0.663, 18.896], ["Rh", 1.344, 11.657, 19.207], ["Rh", 0.0, 7.223, 19.518], ["Rh", 1.344, 2.779, 19.87], ["Rh", 0.0, 13.762, 20.207], ["Rh", 1.344, 9.32, 20.528], ["Rh", 0.0, 4.88, 20.846], ["Rh", 1.344, 0.432, 21.2], ["Rh", 0.0, 11.422, 21.518], ["Rh", 1.344, 6.977, 21.838], ["Rh", 0.0, 2.535, 22.18]], "upper_crystal": {"fills_the_heights_above_A": 22.349, "vectors_A": [[2.6874, 0.0, 0.0], [0.0, 15.4382, 0.0], [-1.3437, -4.4443, 0.3308]], "atoms_A": [["Rh", 1.344, -3.781, 19.206]]}}, "run_times": ["r²SCAN relaxation between two leads, in our DFT code (99 atoms): 18 s on one H200.", "r²SCAN transmission in our DFT code (147 atoms): 370 s on one H200.", "PBEsol transmission in our DFT code (147 atoms): 291 s on one H200.", "LAK transmission in our DFT code (147 atoms): 387 s on one H200."]}